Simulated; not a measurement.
{"formula": "Mg2InSbN4", "space_group": "Pmn2_1", "property": "point defect", "of": {"defect": "Fe on Mg's site"}, "method": {"name": "HSE06 supercell at one k-point, with the atoms held where r²SCAN left them after a search in PBEsol, and corrected for its size", "program": "VASP 6.6.1, with our DFT code for the band gap and the permittivities, and pydefect 0.10.1 for the correction", "known_error": "Twelve levels of V to Ni in five semiconductors, none an oxide or halide, lay 0.2 eV too near the valence band on average and up to 0.75."}, "notes": ["Charges from +4 to −2 were calculated, in a supercell of 64 atoms whose images lie 10.6 Å apart. There, at one mean-value k-point, away from Γ, VASP relaxed 35 defect structures with PBEsol, and then, with r²SCAN, the best at each charge that the defect held. A relaxation stops, often at its first step in the second functional, once it is predicted to gain under 4 meV more in the first or 8 meV in the second, and that gain is counted. One that runs out of steps may have up to 50 meV left. The size correction (after Kumagai and Oba) uses a static permittivity of 8.4 to 10.4 by axis.", "Where Fe has a partly filled d or f shell, its levels are less sure, since its structures and spins come from semilocal functionals, and a hybrid too can misplace such a shell.", "An electron that might trap itself beside it wasn't sought. Only the nearest neighbours are listed, so longer bonds may be left out.", "The remaining notes are on the crystal's structure and ground state.", "The gap in r²SCAN is typically 20 to 30% too narrow, by our tests."], "caution": "Some of these results are doubtful; see the notes after them.", "structure": {"cell": {"a": 6.831, "b": 5.943, "c": 5.486}, "sites": [["Mg", "4b", 0.2492, 0.167, 0], ["In", "2a", 0, 0.3351, 0.4989], ["Sb", "2a", 0, 0.6701, 0.9952], ["N", "2a", 0, 0.349, 0.1022], ["N", "2a", 0, 0.6779, 0.632], ["N", "4b", 0.2355, 0.8337, 0.1177]], "relaxed_in": "r²SCAN", "starting_structure": "a calculated one from the Alexandria database"}, "values": {"host_band_gap_eV": 2.24, "stable_charges": [1, 0], "transition_levels": [{"charges": "+1/0", "above_valence_band_eV": null, "below_conduction_band_eV": null}]}, "ground_state": {"method": "r²SCAN", "program": "our DFT code", "energy_above_hull_meV_per_atom": 7, "magnetic_order": "none"}, "notes_on_the_results": {"notes": ["VASP then ran HSE06 on five of the defect's structures and on the perfect cell, with the atoms held. Those are the states that were stable in r²SCAN or might become so, with any other spin that lay lowest in PBEsol but that neither of the two could hold, and the hybrid hasn't tested any other charge. The valence-band top is the perfect cell's highest level, moved by r²SCAN's step from its k-point to the true top, and the gap of 2.2 eV is HSE06's by our DFT code. These values leave out spin–orbit coupling, which hardly changes the ground state's gap.", "A carrier that is widely spread in r²SCAN isn't shown to be localised in the hybrid. In so small a cell its exchange with itself and the size correction then make its level too deep, so that isn't settled.", "As the Fermi level rises through the gap, the defect's charge goes from +1 to 0. (+1/0) isn't settled, and came out 2.03 eV above the valence-band top and 0.22 eV below the conduction-band bottom. No negative state was found to be stable in the gap.", "Counting from the valence-band top, the study from r²SCAN's energies, in the same gap, has (+2/+1) at 0.11 eV; (+1/0) not settled.", "At a charge of 0, with four unpaired electrons and 95% of the atoms' spin on one Fe, it has 4 N at 2.04 to 2.07 Å, where Mg had 4 N at 2.09 Å. At a charge of +1, with five unpaired electrons and 87% of the atoms' spin on one Fe, it has 4 N at 1.99 Å, where Mg had 4 N at 2.09 Å.", "In HSE06 some of the charge is in a band at a charge of −2, so that state is left out."]}, "run_times": {"this_property": ["Our DFT code, r²SCAN single point (16 atoms, 48 k-points): 11 s on 4 vCPUs (AMD EPYC).", "Our DFT code, HSE06 single point (16 atoms, 54 k-points): 61 s on 16 vCPUs (AMD EPYC).", "Our DFT code, r²SCAN single point with band energies (16 atoms, 108 k-points, bands at 4 k-points): 18 s on 4 vCPUs (AMD EPYC).", "Our DFT code, r²SCAN DFPT Γ-point phonons, permittivity and Born charges with their ground state (16 atoms, 72 k-points, 336-point k-mesh for the density and further k-points of its own for the field's response): 2.9 min on 16 vCPUs (AMD EPYC).", "pydefect, finite-size charge corrections, 43 runs: 2 to 4 s each on 4 vCPUs, summing to 1.8 min.", "Its runs, timed or not, include those on the perfect crystal, and the semilocal search for the defect's structures."]}}